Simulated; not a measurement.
{"formula": "FrScO2", "space_group": "Pna2_1", "property": "spin–orbit splittings at the band edges", "method": {"name": "r²SCAN with spin–orbit coupling", "program": "dft", "known_error": "In our tests on 11 semiconductors with no atom heavier than tellurium, r²SCAN's split-off energies were typically 5% under the measured ones (in Carrier and Wei, arXiv:cond-mat/0403409), while its gaps are usually too narrow, and its spin splittings have had only one test against measurement (Sakano et al., arXiv:1205.3005)."}, "notes": ["The bands, and so the gap, were made self-consistent with spin–orbit coupling, with no atom moved.", "Coordinates of k are in the reciprocal axes of the conventional cell.", "The remaining notes are on the crystal's structure and ground state.", "Rough estimates, from structures that learned potentials relaxed, put some other structures of this formula higher, and DFT didn't calculate them.", "Nearly all the compounds of Fr from which the hull is built are copies of like elements' compounds, so a missing competing phase is likelier than usual.", "The gap in r²SCAN is typically 20 to 30% too narrow, by our tests."], "structure": {"cell": {"a": 6.353, "b": 8.659, "c": 6.358}, "sites": [["Fr", "4a", 0.061, 0.1217, 0], ["Sc", "4a", 0.0403, 0.6265, 0.0071], ["O", "4a", 0.0069, 0.533, 0.2889], ["O", "4a", 0.1668, 0.2028, 0.4794]], "relaxed_in": "r²SCAN", "starting_structure": "a guess, made by putting other elements into another crystal's structure, with its cell estimated from like compounds, by learned potentials and a fit to DFT's volumes"}, "values": {"r²SCAN_gap_without_the_coupling_eV": 3.9, "r²SCAN_gap_with_the_coupling_eV": 3.9, "valence_top_at": "near k = (0, 0.01, 0)", "conduction_bottom_at": "near k = (0, 0.01, 0)", "valence_spin_splitting_meV": 0, "valence_spin_splitting_coefficient_α_eV_Å": "under 0.05", "conduction_spin_splitting_meV": 0, "conduction_spin_splitting_coefficient_α_eV_Å": "under 0.05"}, "ground_state": {"method": "r²SCAN", "program": "dft", "energy_above_hull_meV_per_atom": 0, "magnetic_order": "none"}, "notes_on_the_results": {"notes": ["Without the coupling, neither edge is a threefold level that lies clear of the other bands, so no split-off energy is given.", "Spins at the valence edge: the band's two branches lie within 1 meV of each other. Near Γ they have no splitting that is linear in k, or one with a coefficient under 0.05 eV Å. The fit gives about 0.023, which is too small to be resolved here.", "Spins at the conduction edge: the band's two branches lie within 1 meV of each other. Near Γ they have no splitting that is linear in k, or one with a coefficient under 0.05 eV Å. The fit gives about 0.048, which is too small to be resolved here."]}, "run_times": {"this_property": ["r²SCAN+SOC single point with band energies (16 atoms, 36 k-points, with a search for the band edges over many further k-points): 13 min on 16 vCPUs (Intel Xeon)."]}}